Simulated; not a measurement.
{"series": "Rh(CH3NC(CH3)NCH2)* → Rh* + CH3NC(CH3)NCH2*, on the clean faces of conductors", "what_changes": "the face", "about": "These values are gathered from the members' own records, and the series may have further members that aren't given here. A pair of members is compared in the methods that have both. The methods disagree on it if two put it in opposite orders, each by more than any stated margin, and it's otherwise too close to tell if one is within that margin. Signs are counted likewise. A percentage is null where the mean size is within the margin. Agreement between methods doesn't show that they're right.", "quantities": [{"quantity": "the reaction's energy, in eV", "methods_and_checks": ["Plane-wave PAW DFT. rev-vdW-DF2 made the structures and vibrations, from starts that learned potentials proposed, and r²SCAN+rVV10, optB88-vdW and RPBE are single points on those structures. optB88-vdW is close kin to rev-vdW-DF2, so their agreement shows little, and RPBE has no dispersion, so it binds large fragments too weakly. A star marks what is adsorbed. Each fragment is alone in its cell on a clean face, where a film that grows is crowded and rough. Energies are electronic, with no zero-point energy unless they say so. Against 9 binding energies of H, O and small molecules on Ru, Rh and Ir, derived from measurements, the mean absolute error was 0.33 eV (29% of the mean size) in rev-vdW-DF2, 0.49 (43%) in r²SCAN+rVV10, 0.33 (29%) in optB88-vdW and 0.29 (25%) in RPBE. In rev-vdW-DF2, all of them were too strong. RPBE's error is mostly that of NH₃ and two alkanes, which it binds too weakly or not at all. In rev-vdW-DF2, 7 differences between them of over 0.2 eV (0.61 on average) were 25% off, and 100% had the right sign. So rev-vdW-DF2 missed our pass mark (0.2 eV and 25%, with differences under 50% off and 85% right in sign). Trends between faces are barely tested. No measured case had a halogen, a precursor or a large ligand, or was on Mo or a compound. In all 26 whole reactions that were checked against tabulated enthalpies (of metal halides, carbonyls and RuO₄), all four methods put the way from the gaseous precursor to the film too far uphill, by a mean 1.6 to 1.9 eV a molecule (47% to 57% of the mean size). Their spread doesn't show this error, and how it's shared among the steps is unknown."], "members": [{"member": "Rh(111)", "rev-vdW-DF2": 0.02, "r²SCAN+rVV10": 0.07, "optB88-vdW": -0.04, "RPBE": -0.2}, {"member": "RhAl(110)", "rev-vdW-DF2": 0.01, "r²SCAN+rVV10": 0.04, "optB88-vdW": -0.01, "RPBE": 0.0}], "agreement": {"margin": 0.05, "all methods but RPBE": {"on_each_member's_sign": {"agree": 0, "disagree": 0, "too_close_to_tell": 2}, "on_each_pair's_order": {"agree": 0, "disagree": 0, "too_close_to_tell": 1}}, "all methods": {"on_each_member's_sign": {"agree": 0, "disagree": 1, "too_close_to_tell": 1}, "on_each_pair's_order": {"agree": 0, "disagree": 0, "too_close_to_tell": 1}}, "r²SCAN+rVV10 against rev-vdW-DF2": {"on_each_member's_sign": {"agree": 0, "disagree": 0, "too_close_to_tell": 2}, "on_each_pair's_order": {"agree": 0, "disagree": 0, "too_close_to_tell": 1}, "mean_difference": 0.04, "mean_absolute_difference_as_percent_of_the_mean_size": null, "mean_absolute_difference_in_changes_between_members_as_percent_of_their_mean_size": null}, "optB88-vdW against rev-vdW-DF2": {"on_each_member's_sign": {"agree": 0, "disagree": 0, "too_close_to_tell": 2}, "on_each_pair's_order": {"agree": 0, "disagree": 0, "too_close_to_tell": 1}, "mean_difference": -0.04, "mean_absolute_difference_as_percent_of_the_mean_size": null, "mean_absolute_difference_in_changes_between_members_as_percent_of_their_mean_size": null}, "RPBE against rev-vdW-DF2": {"on_each_member's_sign": {"agree": 0, "disagree": 0, "too_close_to_tell": 2}, "on_each_pair's_order": {"agree": 0, "disagree": 0, "too_close_to_tell": 1}, "mean_difference": -0.115, "mean_absolute_difference_as_percent_of_the_mean_size": null, "mean_absolute_difference_in_changes_between_members_as_percent_of_their_mean_size": null}}}, {"quantity": "the barrier, as the rise from the reactants to the highest of them, the top and the products, in eV", "methods_and_checks": ["Plane-wave PAW DFT. rev-vdW-DF2 made the structures and vibrations, from starts that learned potentials proposed, and r²SCAN+rVV10, optB88-vdW and RPBE are single points on those structures. optB88-vdW is close kin to rev-vdW-DF2, so their agreement shows little, and RPBE has no dispersion, so it binds large fragments too weakly. A star marks what is adsorbed. Each fragment is alone in its cell on a clean face, where a film that grows is crowded and rough. Energies are electronic, with no zero-point energy unless they say so. Against 15 barriers of small molecules on Ru, Rh, Ir and NiAl, derived from measurements (three are those of functionals that match molecular beams, one of them RPBE), the mean absolute error was 0.41 eV (46% of the mean size) in rev-vdW-DF2, 0.50 (55%) in r²SCAN+rVV10, 0.35 (39%) in optB88-vdW and 0.16 (18%) in RPBE. On average rev-vdW-DF2 put the 7 from the gas 0.56 eV (77%) too low, the 5 splittings on the surface 0.29 eV (31%) too low and the 3 recombinations 0.28 eV (22%) too high. In rev-vdW-DF2, 29 differences between them of over 0.2 eV (0.87 on average) were 58% off, and 86% had the right sign. So rev-vdW-DF2 missed our pass mark (0.2 eV and 25%, with differences under 50% off and 85% right in sign). RPBE met it. Trends between faces are barely tested. No measured case had a halogen, a precursor or a large ligand, or was on Mo or a silicide. In all 26 whole reactions that were checked against tabulated enthalpies (of metal halides, carbonyls and RuO₄), all four methods put the way from the gaseous precursor to the film too far uphill, by a mean 1.6 to 1.9 eV a molecule (47% to 57% of the mean size). Their spread doesn't show this error, and how it's shared among the steps is unknown."], "members": [{"member": "Rh(111)", "rev-vdW-DF2": 0.32, "r²SCAN+rVV10": 0.35, "optB88-vdW": 0.27, "RPBE": 0.26}, {"member": "RhAl(110)", "rev-vdW-DF2": 0.34, "r²SCAN+rVV10": 0.41, "optB88-vdW": 0.33, "RPBE": 0.36}], "agreement": {"margin": 0.05, "all methods but RPBE": {"on_each_member's_sign": {"agree": 2, "disagree": 0}, "on_each_pair's_order": {"agree": 0, "disagree": 0, "too_close_to_tell": 1}}, "all methods": {"on_each_member's_sign": {"agree": 2, "disagree": 0}, "on_each_pair's_order": {"agree": 0, "disagree": 0, "too_close_to_tell": 1}}, "r²SCAN+rVV10 against rev-vdW-DF2": {"on_each_member's_sign": {"agree": 2, "disagree": 0}, "on_each_pair's_order": {"agree": 0, "disagree": 0, "too_close_to_tell": 1}, "mean_difference": 0.05, "mean_absolute_difference_as_percent_of_the_mean_size": 15.2, "mean_absolute_difference_in_changes_between_members_as_percent_of_their_mean_size": null}, "optB88-vdW against rev-vdW-DF2": {"on_each_member's_sign": {"agree": 2, "disagree": 0}, "on_each_pair's_order": {"agree": 0, "disagree": 0, "too_close_to_tell": 1}, "mean_difference": -0.03, "mean_absolute_difference_as_percent_of_the_mean_size": 9.1, "mean_absolute_difference_in_changes_between_members_as_percent_of_their_mean_size": null}, "RPBE against rev-vdW-DF2": {"on_each_member's_sign": {"agree": 2, "disagree": 0}, "on_each_pair's_order": {"agree": 0, "disagree": 0, "too_close_to_tell": 1}, "mean_difference": -0.02, "mean_absolute_difference_as_percent_of_the_mean_size": 12.1, "mean_absolute_difference_in_changes_between_members_as_percent_of_their_mean_size": null}}}]}